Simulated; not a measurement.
{"formula": "NaZn3(CO3)4", "space_group": "R32", "property": "magnetic ground state among collinear orders", "method": {"name": "r²SCAN", "program": "dft", "known_error": "On oxides and halides that come out as metals without a U in our tests, it told rightly whether a magnet has a net moment or is an antiferromagnet in 25 of 44, and gave moments to 32 of 38 that have no magnetic order. Its competing phases and elements may have used any of our builds. Put on one zero, their energies agreed within 0.13 meV per atom in nine of ten, but about one magnetic run in fifty ended in another state."}, "notes": ["The moments are spins alone, and a site's is that within a sphere whose radius is about 0.4 of its atom's shortest bond.", "A label such as O1 counts that element's sites, in the structure's order.", "Without a U, r²SCAN can turn an insulating oxide or halide with moments into a metal.", "r²SCAN can give a metal moments that are too large, or that the real one lacks, and can choose the wrong order."], "caution": "Some of these results are doubtful; see the notes after them.", "values": {"magnetic_order": "ferromagnetic", "kind_of_order_is_decided_in_this_method": false, "net_moment_μB_per_formula_unit": 1.0, "magnetisation_T": 0.057, "site_moments_μB": {"O1": 0.06, "O2": 0.04, "O3": 0.05}, "spin_polarisation_at_fermi_level_percent": -96, "whole_band_gap_of_the_insulating_spin_eV": 5.14, "list_of_orders": [{"order": "parallel spins", "energy_meV_per_magnetic_atom": 0}, {"order": "no moments", "energy_meV_per_magnetic_atom": 3.3}]}, "structure": {"cell": {"a": 9.498, "c": 7.813}, "sites": [["Na", "3a", 0, 0, 0], ["Zn", "9d", 0.5371, 0, 0], ["C", "3b", 0, 0, 0.5], ["C", "9e", 0.4589, 0, 0.5], ["O", "9e", 0.5949, 0, 0.5], ["O", "9e", 0.8652, 0, 0.5], ["O", "18f", 0.0052, 0.2035, 0.188]], "relaxed_in": "r²SCAN", "starting_structure": "a calculated one from the Alexandria database"}, "ground_state": {"method": "r²SCAN", "program": "dft", "energy_above_hull_meV_per_atom": 40}, "notes_on_the_results": {"notes": ["By their coarse meshes of k-points, the list's energies can be several meV off.", "The polarisation is averaged over about 0.1 eV, and is negative since it favours the minority spin.", "The magnetic order is undecided, since the lowest states are too close to rank with confidence. One of them has no moments, and the values are for another.", "No state is clearly lower than this one, of those found from seven collinear starts. The list's distances and energies, per O, are from rougher runs with fewer k-points, on the structure relaxed from parallel spins. With the full k-points, and relaxed only where that promised a gain, the best other state lies 3.0 meV per O higher. One rougher run, whose opposed spins are slight within the atomic spheres, ended 2.5 meV per O above parallel spins, and isn't counted among the other states.", "The ground state's Fermi level lies about 0.2 eV below a gap of about 4.8 eV, with 1 hole between them for every 20 atoms. A functional without exact exchange, or a high symmetry, can spread out a carrier that the real crystal traps. It is a half-metal, with its gap in the majority spin."]}}